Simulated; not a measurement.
{"formula": "Li3AgPu2Se6", "space_group": "C2/m", "property": "Bader charges", "method": {"name": "r²SCAN, with Bader's analysis of the density", "program": "our DFT code", "known_error": "In our tests on over 100 crystals, our DFT code's and VASP's mean charges of an element differed by 0.01 e in the median, and by about 0.3 e at most, in perchlorates, where our DFT code's match a calculation with all the electrons."}, "notes": ["A Bader charge is not an oxidation state: in a salt it's usually smaller, and in an alloy it also counts how the atoms share the space.", "Our own script averages the atoms' charges, and gives any maximum of the density on a bond between two like atoms of a non-metal or metalloid to those atoms.", "The values leave out spin–orbit coupling.", "The remaining notes are on the crystal's structure and ground state.", "A partly filled 5f shell has several states in r²SCAN, and a calculation can end in one that is up to 0.1 eV per atom above the lowest, with another gap and another ranking of the magnetic orders.", "r²SCAN puts the filled 5f levels of plutonium too high and the empty ones too low, so the real gap may be much wider than r²SCAN's.", "r²SCAN can choose the wrong magnetic order, or give one to a crystal that really has none."], "caution": "The crystal's structure or ground state is in some doubt; see the notes after the results.", "values": {"mean_charges_e": {"Li": 0.91, "Ag": 0.43, "Pu": 1.82, "Se": -1.13}, "mean_basin_volumes_Å3": {"Li": 4.1, "Ag": 20.0, "Pu": 19.7, "Se": 33.8}}, "structure": {"cell": {"a": 6.962, "b": 12.21, "c": 6.872, "beta": 110.17}, "sites": [["Li", "2a", 0, 0, 0], ["Li", "4g", 0, 0.3362, 0], ["Ag", "2d", 0, 0.5, 0.5], ["Pu", "4h", 0, 0.1659, 0.5], ["Se", "4i", 0.241, 0, 0.7592], ["Se", "8j", 0.2459, 0.1713, 0.249]], "relaxed_in": "r²SCAN", "starting_structure": "a calculated one from the Alexandria database"}, "ground_state": {"method": "r²SCAN", "program": "our DFT code", "energy_above_hull_meV_per_atom": 26, "magnetic_order": "antiferromagnetic"}, "notes_on_the_results": {"notes": ["The remaining notes are on the crystal's structure and ground state.", "The ground state's moments on plutonium are the spins alone, without the orbital moments that spin–orbit coupling brings. The real moments on plutonium, and their order, may be quite different, or they may vanish.", "The ground state's band edges weren't searched for again with spin–orbit coupling, so its gap with that may be too wide."]}, "run_times": {"this_property": ["Our DFT code, r²SCAN single point with Bader charges (24 atoms, 80 k-points, spin-polarised): 71 s on 16 vCPUs (Intel Xeon)."]}}